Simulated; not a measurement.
{"formula": "Cs2NiSF6", "space_group": "I4/mmm", "property": "magnetic ground state among collinear orders", "method": {"name": "r²SCAN+U (U = 2.4 eV on Ni)", "program": "dft", "known_error": "On oxides and halides with a U in our tests, it told rightly whether a magnet has a net moment or is an antiferromagnet in 158 of 184, missed measured ordered moments by 0.3 μB on average, and gave an order to 10 of 11 that really have none. Its competing phases and elements may have used any of our builds. Put on one zero, their energies agreed within 0.13 meV per atom in nine of ten, but about one magnetic run in fifty ended in another state."}, "notes": ["The moments are spins alone, and a site's is that within a sphere whose radius is about 0.4 of its atom's shortest bond.", "In our tests on five chlorides and bromides, the gap in r²SCAN with a U was up to 1.5 eV too narrow. We have tested no fluoride, whose gap may be several eV too narrow."], "caution": "Some of these results are doubtful; see the notes after them.", "values": {"magnetic_order": "antiferromagnetic", "kind_of_order_is_decided_in_this_method": true, "net_moment_μB_per_formula_unit": 0.0, "site_moments_μB": {"Ni": [1.7, -1.7]}, "list_of_orders": [{"order": "the ground state's order (spins opposed in half of the Ni–Ni pairs at 5.68 Å and half at 6.77 Å)", "energy_meV_per_magnetic_atom": -9.5}, {"order": "spins opposed in all of the Ni–Ni pairs at 5.68 Å and half at 6.77 Å", "energy_meV_per_magnetic_atom": -0.1}, {"order": "spins opposed in none of the Ni–Ni pairs at 5.68 Å and all at 6.77 Å", "energy_meV_per_magnetic_atom": 0.0}, {"order": "parallel spins", "energy_meV_per_magnetic_atom": 0}]}, "structure": {"cell": {"a": 5.684, "c": 10.892}, "sites": [["Cs", "4d", 0, 0.5, 0.25], ["Ni", "2a", 0, 0, 0], ["S", "2b", 0, 0, 0.5], ["F", "4e", 0, 0, 0.1745], ["F", "8h", 0.2612, 0.2612, 0]], "relaxed_in": "r²SCAN+U (U = 2.4 eV on Ni)", "starting_structure": "a calculated one from the Alexandria database"}, "ground_state": {"method": "r²SCAN+U", "program": "dft", "energy_above_hull_meV_per_atom": 178}, "notes_on_the_results": {"notes": ["By their coarse meshes of k-points, the list's energies can be several meV off.", "Spins are opposed in half of the Ni–Ni pairs at 5.68 Å and in half at 6.77 Å. The spins form alternating (101) layers, 5.0 Å apart.", "This is the lowest state found from five collinear starts. The list's distances and energies, per Ni, are from rougher runs with fewer k-points, on the structure relaxed from parallel spins. With the full k-points, and relaxed only where that promised a gain, this state lies 9.5 meV per Ni below parallel spins. Relaxing this order promised next to no gain, so its structure is the one to which the parallel start relaxed. The list leaves out the state without moments, which lies at +1957."]}}